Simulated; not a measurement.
{"formula": "Ca2ZnSb2", "space_group": "P2_1/c", "property": "band gap", "method": {"name": "HSE06, without phonons or spin–orbit coupling, but for the values that name the coupling", "program": "dft", "known_error": "In our tests on 27 semiconductors to which it gave under 1 eV, HSE06 missed the measured gap by 0.2 eV on average."}, "notes": ["The change that spin–orbit coupling makes to the gap is from HSE06 made self-consistent with it.", "In our tests on 16 gaps under 4 eV, HSE06 with the coupling was 0.2 eV narrower than measured on average, and it can be 1 eV narrower in an ionic crystal."], "caution": "The crystal's structure or ground state is in some doubt; see the notes after the results.", "structure": {"cell": {"a": 9.162, "b": 7.909, "c": 7.655, "beta": 90.67}, "sites": [["Ca", "4e", 0.0961, 0.2435, 0.4994], ["Ca", "4e", 0.3543, 0.7134, 0.9909], ["Zn", "4e", 0.3786, 0.0837, 0.8314], ["Sb", "4e", 0.1311, 0.5693, 0.2554], ["Sb", "4e", 0.374, 0.0952, 0.2191]], "relaxed_in": "r²SCAN+rVV10", "starting_structure": "a calculated one from the Alexandria database"}, "values": {"band_gap_eV": 0.83, "gap_type": "direct", "valence_top_at": "Γ", "conduction_bottom_at": "Γ", "least_direct_gap_eV": 0.83, "band_gap_with_spin_orbit_eV": 0.61, "least_direct_gap_with_spin_orbit_eV": 0.61}, "ground_state": {"method": "r²SCAN+rVV10", "program": "dft", "energy_above_hull_meV_per_atom": 11, "band_gap_eV": 0.58, "band_gap_with_spin_orbit_eV": 0.38, "magnetic_order": "none"}, "notes_on_the_results": {"notes": ["The remaining notes are on the crystal's structure and ground state.", "The crystal lies 11 meV per atom above another structure of this formula, one built by analogy with a form of Ca₂CdSb₂, in space group Pnma."]}, "run_times": {"this_property": ["HSE06 single point with band energies (20 atoms, 36 k-points, bands at 5 k-points): 59 s on 32 vCPUs (Intel Xeon).", "HSE06 single point (20 atoms, 8 k-points): 36 s on 16 vCPUs (Intel Xeon).", "HSE06+SOC single point (20 atoms, 8 k-points): 1.8 min on 32 vCPUs (Intel Xeon).", "Together these used 98 vCPU-minutes."]}}